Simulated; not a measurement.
{"formula": "Ba8Sb4H2O", "space_group": "I4/mmm", "property": "infrared spectrum", "method": {"name": "r²SCAN+rVV10, from the harmonic vibrations at Γ and the Born charges, with the response to a field in r²SCAN", "program": "dft", "known_error": "In our tests of r²SCAN on 200 measured infrared and Raman lines of 41 crystals, half of the frequencies were within 1.6% and nine in ten within 7%, soft ones worst, but no intensity was compared with a measurement."}, "notes": ["By symmetry, the optical modes are 5A1g + B1g + 6Eg, seen in Raman spectra alone; 7A2u + 8Eu, seen in infrared spectra alone; and B2u, seen in neither.", "Only a few kinds of bond are examined in naming a mode's motion, so it may also stretch others.", "The lines are at their harmonic, transverse frequencies, and a negative one is imaginary. Stability away from Γ wasn't calculated. Intensities are areas, averaged over directions and for a mole of the formula as it's written. A relative one has the largest as 100, and is null where symmetry forbids the line. Brackets give the direction of the field that is absorbed. Only the main shares of the kinetic energy are given.", "The values leave out spin–orbit coupling.", "The remaining notes are on the crystal's structure and ground state.", "Without spin–orbit coupling, a narrow gap in r²SCAN+rVV10 of a compound of Sb, Te, Hg or Tl can be too wide as well as too narrow.", "With spin–orbit coupling a gap in r²SCAN+rVV10 is usually too narrow, so it needn't be nearer the real one than the gap without."], "caution": "Some of these results are doubtful; see the notes after them.", "structure": {"cell": {"a": 5.182, "c": 37.761}, "sites": [["Ba", "4c", 0, 0.5, 0], ["Ba", "4d", 0, 0.5, 0.25], ["Ba", "4e", 0, 0, 0.0846], ["Ba", "4e", 0, 0, 0.3407], ["Sb", "4e", 0, 0, 0.1798], ["Sb", "4e", 0, 0, 0.433], ["O", "2a", 0, 0, 0], ["H", "4e", 0, 0, 0.2711]], "relaxed_in": "r²SCAN+rVV10", "starting_structure": "a calculated one from the Materials Project"}, "values": {"infrared_active_lines": 15, "strongest_line_cm-1": null, "as_calculated_for_the_unstable_structure": {"strongest_line_cm-1": 708, "its_intensity_km_per_mol": 8125, "total_intensity_km_per_mol": 14607, "highest_polar_longitudinal_frequency_cm-1": 896, "lines": [{"frequency_cm-1": -92, "symmetry": "A2u (∥ c)", "relative_intensity": 5, "raman_active": false, "kinetic_energy": "O 69%, Ba 29%"}, {"frequency_cm-1": 25, "symmetry": "Eu (⊥ c)", "relative_intensity": 0, "raman_active": false, "kinetic_energy": "Ba 65%, Sb 34%"}, {"frequency_cm-1": 36, "symmetry": "Eg", "relative_intensity": null, "raman_active": true, "kinetic_energy": "Ba 75%, Sb 25%"}, {"frequency_cm-1": 52, "symmetry": "B2u", "relative_intensity": null, "raman_active": false, "kinetic_energy": "Ba 100%"}, {"frequency_cm-1": 53, "symmetry": "B1g", "relative_intensity": null, "raman_active": true, "kinetic_energy": "Ba 100%"}, {"frequency_cm-1": 54, "symmetry": "Eg", "relative_intensity": null, "raman_active": true, "kinetic_energy": "Ba 63%, Sb 37%"}, {"frequency_cm-1": 55, "symmetry": "Eu (⊥ c)", "relative_intensity": 1, "raman_active": false, "kinetic_energy": "Ba 98%"}, {"frequency_cm-1": 59, "symmetry": "A2u (∥ c)", "relative_intensity": 0, "raman_active": false, "kinetic_energy": "Ba 75%, Sb 25%"}, {"frequency_cm-1": 64, "symmetry": "Eu (⊥ c)", "relative_intensity": 0, "raman_active": false, "kinetic_energy": "Ba 99%"}, {"frequency_cm-1": 64, "symmetry": "A1g", "relative_intensity": null, "raman_active": true, "kinetic_energy": "Ba 69%, Sb 31%"}, {"frequency_cm-1": 72, "symmetry": "Eg", "relative_intensity": null, "raman_active": true, "kinetic_energy": "Sb 70%, Ba 30%"}, {"frequency_cm-1": 78, "symmetry": "Eu (⊥ c)", "relative_intensity": 11, "raman_active": false, "kinetic_energy": "Sb 67%, Ba 32%"}, {"frequency_cm-1": 81, "symmetry": "Eu (⊥ c)", "relative_intensity": 3, "raman_active": false, "kinetic_energy": "Sb 62%, Ba 37%"}, {"frequency_cm-1": 83, "symmetry": "Eg", "relative_intensity": null, "raman_active": true, "kinetic_energy": "Sb 67%, Ba 33%"}, {"frequency_cm-1": 90, "symmetry": "A1g", "relative_intensity": null, "raman_active": true, "kinetic_energy": "Ba 92%"}, {"frequency_cm-1": 97, "symmetry": "A2u (∥ c)", "relative_intensity": 0, "raman_active": false, "kinetic_energy": "Ba 57%, Sb 40%"}, {"frequency_cm-1": 101, "symmetry": "Eg", "relative_intensity": null, "raman_active": true, "kinetic_energy": "Ba 99%"}, {"frequency_cm-1": 104, "symmetry": "Eu (⊥ c)", "relative_intensity": 4, "raman_active": false, "kinetic_energy": "Ba 89%"}, {"frequency_cm-1": 104, "symmetry": "A2u (∥ c)", "relative_intensity": 6, "raman_active": false, "kinetic_energy": "Sb 63%, Ba 36%"}, {"frequency_cm-1": 107, "symmetry": "A1g", "relative_intensity": null, "raman_active": true, "kinetic_energy": "Sb 97%"}, {"frequency_cm-1": 124, "symmetry": "A2u (∥ c)", "relative_intensity": 0, "raman_active": false, "kinetic_energy": "Ba 79%, Sb 18%"}, {"frequency_cm-1": 135, "symmetry": "A1g", "relative_intensity": null, "raman_active": true, "kinetic_energy": "Sb 63%, Ba 37%"}, {"frequency_cm-1": 149, "symmetry": "A2u (∥ c)", "relative_intensity": 1, "raman_active": false, "kinetic_energy": "Ba 55%, Sb 23%, O 22%"}, {"frequency_cm-1": 231, "symmetry": "Eu (⊥ c)", "relative_intensity": 18, "raman_active": false, "kinetic_energy": "O 88%", "motion": "stretches Ba–O"}, {"frequency_cm-1": 708, "symmetry": "Eu (⊥ c)", "relative_intensity": 100, "raman_active": false, "kinetic_energy": "H 100%", "motion": "stretches Ba–H"}, {"frequency_cm-1": 724, "symmetry": "Eg", "relative_intensity": null, "raman_active": true, "kinetic_energy": "H 100%", "motion": "stretches Ba–H"}, {"frequency_cm-1": 861, "symmetry": "A1g", "relative_intensity": null, "raman_active": true, "kinetic_energy": "H 100%", "motion": "stretches Ba–H"}, {"frequency_cm-1": 879, "symmetry": "A2u (∥ c)", "relative_intensity": 30, "raman_active": false, "kinetic_energy": "H 100%", "motion": "stretches Ba–H"}]}}, "ground_state": {"method": "r²SCAN+rVV10", "program": "dft", "energy_above_hull_meV_per_atom": 6, "magnetic_order": "none"}, "notes_on_the_results": {"notes": ["No line or strength counts as a value, since the structure is unstable.", "The Born charges, as means over directions and each element's atoms, are 2.47 for Ba, −3.47 for Sb, −3.17 for O and −1.34 for H. A line's dipole needn't follow from the mean Born charges, since their principal values run from 1.89 to 2.80 for Ba and from −3.53 to −2.46 for O.", "An imaginary frequency means that in r²SCAN+rVV10 the crystal would distort along that vibration. Moving the atoms along the vibration at 92i cm⁻¹ would lower the space group to I4mm."]}, "run_times": {"this_property": ["r²SCAN+rVV10 finite-difference Γ-point phonons with their ground state (15 atoms, 49 k-points): 2.9 min on 16 vCPUs (Intel Xeon).", "r²SCAN DFPT permittivity and Born charges with their ground state (15 atoms, 49 k-points, 200-point k-mesh for the density and further k-points of its own for the field's response): 92 s on 16 vCPUs (AMD EPYC).", "Together these used 71 vCPU-minutes."]}}